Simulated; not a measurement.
{"title": "the first reaction of F₂ near the Ge–Ge back bond of (*Ge)GeF₃, on Ge(111), with one H on each top Ge atom (after 2 HF)", "sort": "an etchant's first reaction at a bond", "process": "chemical etching, by neutral molecules or atoms in a vacuum, with no ions, light or solvent", "equation": "the surface + F₂(g) → F (on a further Ge50) + F (on a further Ge51), with the surface's Ge50–H67 parted, and Ge46–H74 and H67–F73 formed", "notation": "A star marks an atom that is bound to the rest of the solid, a dot a dangling bond, and (g) one molecule or atom in the gas.", "surface": "Ge(111), with one H on each top Ge atom. On the reacting Ge atom, F took the place of H. The surface had already been through (*Ge)₃GeF + HF(g) → (*Ge)₂GeF₂ + *GeH. Then came (*Ge)₂GeF₂ + HF(g) → (*Ge)GeF₃ + *GeH. Each earlier step gave the lowest such product that a search found, whatever its barrier.", "molecules": ["F₂, fluorine"], "method": {"slab": "The slab was cut from the bulk crystal, with 3 bilayers and an H-capped back. The lowest bilayer and its H are held. For this record DFT relaxed all but the 27 held atoms of the slab's 76 (Ge₅₄H₁₉F₃), in a periodic cell of 12.00 by 12.00 Å at 120° (1.25 nm²) that is 27.5 Å high. The cell's sides and the held atoms' places were set beforehand, with our DFT code, another plane-wave PAW code.", "dft": "Plane-wave PAW DFT in VASP 6.6.1, with a cutoff of 500 eV, a 2×2 mesh of k-points shifted from Γ by 0.5 and 0.5 of a step, Gaussian smearing of 0.01 eV and a dipole correction. Each gas is one molecule in a box, at the same cutoff. The PAW datasets are VASP's F_GW_new, Ge_GW, Ge_d and H_GW, whose projectors are applied in real space on slabs. Of an element's two, the one with the d shell as valence is for its atoms in the bonds that the search named, those that leave, those bound to N, O or F before the step, and a gas's. Structures were converged on r²SCAN+rVV10's own forces, to 0.045 eV/Å unless a doubt says otherwise, by our optimiser, in which a learned potential only chooses the next point. Each energy is then a single point from a fresh start, with its total moment held at a whole number. Where a closed shell on a slab had orbitals that polarise easily, or a narrow gap, a start with opposed moments was tried too, and a triplet if that won, if the gap was narrow or, in r²SCAN+rVV10, if one atom had filled and empty levels close together. A molecule with a small gap was tried at other total moments. Other methods began from r²SCAN+rVV10's moments, and on a slab kept an open shell's total. The lowest state is given, and that search can miss a lower one. The values in HSE06-D3(BJ), rev-vdW-DF2 and RPBE are such single points on r²SCAN+rVV10's structures, and not those methods' own minima or saddles. RPBE has no dispersion term, so can put a state that dispersion binds, as it does a large adsorbed molecule, far too high. Short launches in RPBE start each run, seed its spins, and print the charges of r²SCAN+rVV10's orbitals, which they then hold still. Their energies and forces, of which VASP can warn, aren't used. HSE06's exact exchange is on VASP's coarser grid (PRECFOCK = Fast), which by an estimate puts about 1% of such cases off by 0.02 to 0.05 eV, or over 10% of a small value.", "search": "Paths were searched with the potential PET-MAD (PET-MAD-S 1.6, learned from r²SCAN without spin), with D3(BJ) added. From 3 choices of reacting atoms it relaxed 144 poses with the bonds half made, tried to climb from 23 of them to saddles, and drove the bonds from 10 other starts, and found 13 paths, repeats included. The choices were of these sorts: end on; side on. One of the lowest paths was then tried in DFT. A lower path, or another reaction altogether, may exist. Any barrier between the gas and the path's start wasn't searched for in DFT. Beside those counts, a second search from 40 new starts, with another learned potential, offered DFT no further path. Paths that begin after some other reaction were refused.", "zero_point_terms": "They are harmonic, from the vibrations of 12 atoms at and around the reacting bonds, with all the others held. DFT's are from central differences of 0.03 Å, which soften the turning of an X–H, so that a free H₂'s or HF's reads up to about 200i cm⁻¹. "}, "known_errors": ["Where 17 saddles from the same search were set against experiments, mostly for small molecules on silicon and metals, r²SCAN+rVV10's energy from the gas was off by 0.38 eV on average (70% of their mean size), and too low in 16. Against seven measured activation energies of eliminations from silanes, halodisilanes and germanes in the gas, r²SCAN+rVV10 with zero-point terms was off by 0.18 eV on average (8%), and missed our mark on the changes between like reactions (0.28 eV off, or about 100% of their mean size). On those molecules ωB97M-V (7%) and CCSD(T) (5%) met our marks. The highest step of one atom's removal didn't predict the measured activation energies of eight whole etches of Si and SiO₂, and missed our mark. Three of those, all by halogens or their atoms, had a stage for which no path to a stable product was found, and the other five were off by 0.8 eV on average (about 80%). These checks, and any counts of repeated searches, are from calculations in our DFT code, another code. The quickest 26 of 28 steps that were searched afresh in both codes had the same sort of outcome, though in one a search found only a part of the path. Their r²SCAN+rVV10 barriers and other energies differed by a mean 0.018 eV (under 2%), and by at most 0.05 eV but for two reaction energies (0.13 and 0.28 eV), whose searches probably found different products. The other 2 weren't compared.", "In a random 44 steps with a whole barrier, a harder search from another seed moved that by a mean 0.04 eV (3%), and lowered no highest saddle by over 0.05 eV, but in two it found only a barrier 0.3 or 0.5 eV (5 or 48%) higher. Of eight with a partial or stray path, it lowered one by 1.05 eV (75% of those barriers' mean). Of 11 with no barrier, it gave a saddle in one. ", "Energies are electronic ones, extrapolated to no smearing, with no zero-point, thermal or entropy terms and no spin–orbit coupling. They hold for this slab and coverage, and the slab's size wasn't varied for this case.", "A surface that earlier steps prepared may not be in its lowest form. ", "Only this bond was searched, so the etchant may react more easily at another. "], "doubts": ["Some of these results are doubtful; see the notes after them."], "reacting_bonds": {"mechanism_searched": "A search for the cleavage of just this bond found no path from the whole etchant and surface. So this one asked only for one F–F bond's parting beside it, and the equation tells what followed.", "how_the_search_began": "side on", "bonds_to_break": ["F77–F78"], "pairs_that_the_search_drew_together": ["Ge46–F77", "Ge40–F78"], "bonds_free_to_break_or_stay": ["Ge46–Ge40"]}, "outcome": "No barrier was found along this path. DFT followed it downhill to the reacted state. It starts 0.06 eV below the reactants apart, with the gas's nearest atom 2.7 Å from one of the surface's. The gas can also stay whole, as the adsorbed complex, and the barrier from that is unknown.", "values": [{"quantity": "barrier from the path's start to its end", "definition": "No saddle was found, in r²SCAN+rVV10. The other methods didn't test that.", "eV": {"r²SCAN+rVV10": 0.0}}, {"quantity": "adsorption energy", "definition": "The energy of the adsorbed complex less that of the reactants apart. It's negative where the gas binds, before it reacts. Only places near the reacting sites were searched.", "eV": {"r²SCAN+rVV10": -0.1, "HSE06-D3(BJ)": -0.04, "rev-vdW-DF2": -0.09, "RPBE": 0.02}, "agreement": "The slab's 3 methods with dispersion agree on the sign, and span 0.06 eV.", "zero_point_term_to_add_eV": {"r²SCAN+rVV10": 0.01}}, {"quantity": "reaction energy", "definition": "The energy of the path's end less that of the reactants apart. It's negative where the step releases energy. The product is the minimum in which this path ends, and may not be the lowest.", "eV": {"r²SCAN+rVV10": -4.92, "HSE06-D3(BJ)": -4.65, "rev-vdW-DF2": -4.91, "RPBE": -4.23}, "agreement": "The slab's 3 methods with dispersion agree on the sign, and span 0.27 eV, or 5% of r²SCAN+rVV10's value. RPBE, without dispersion, has the same sign as r²SCAN+rVV10.", "zero_point_term_to_add_eV": {"r²SCAN+rVV10": 0.08}}], "states": {"about": "All of these are r²SCAN+rVV10's, unless a key names another method. An atom's number is its place in the cell, and a bonded neighbour is any atom within about 1.3 times the sum of the covalent radii, which at a saddle can be a mere contact. Energies count from the surface before the step, with any arriving gas far away. Stiff vibrations are the harmonic ones above 1300 cm⁻¹, of the atoms around the reacting bonds alone. A slab's gap and edges are those of the whole thin slab at its k-points, surface states and underside included, so they aren't the material's own. Those points omit Γ, so they can overstate even the slab's gap, and serve only to compare states. Where a molecule has no bound empty level, its LUMO is a state of its box. The dipole is the whole cell's, and is positive where its positive end is on top. Bader's charges are left out where their basins were doubtful, and on a slab with covalent bonds between like atoms, where their signs can mislead. Hirshfeld's are on another scale, and are usually several times smaller. ", "in_order": [{"state": "the surface before the step", "is": "a minimum", "lengths_Å": {"Ge46–Ge40": 2.48}, "stiff_vibrations_per_cm": [2090, 2113], "bonded_neighbours_Å": {"Ge40": "Ge50 2.43, Ge49 2.44, Ge46 2.48, Ge31 2.52", "Ge46": "F73 1.74, F72 1.74, F75 1.74, Ge40 2.48"}, "hirshfeld_charges_e": {"Ge40": 0.04, "Ge46": 0.47}, "gap_eV": {"r²SCAN+rVV10": 1.46, "HSE06-D3(BJ)": 1.85}, "band_edges_from_the_vacuum_eV": {"r²SCAN+rVV10": {"highest_filled": -5.44, "lowest_empty": -3.98}, "HSE06-D3(BJ)": {"highest_filled": -5.63, "lowest_empty": -3.78}}, "dipole_e_Å": -0.51}, {"state": "the arriving gas", "is": "a molecule of F₂", "lengths_Å": {"F77–F78": 1.4}, "bonded_neighbours_Å": {"F77": "F78 1.40", "F78": "F77 1.40"}, "hirshfeld_charges_e": {"F77": 0.0, "F78": 0.0}, "homo_lumo_gap_eV": {"r²SCAN+rVV10": 4.66, "HSE06-D3(BJ)": 7.13}}, {"state": "the adsorbed complex", "is": "a minimum off the path, the lowest that was found with the gas whole, which may lie at another site", "energy_eV": -0.1, "lengths_Å": {"F77–F78": 1.41, "F77–F75": 2.44, "F77–H65": 2.73}, "stiff_vibrations_per_cm": [2091, 2113], "bonded_neighbours_Å": {"H65": "Ge48 1.54", "F75": "Ge46 1.75", "F77": "F78 1.41", "F78": "F77 1.41"}, "hirshfeld_charges_e": {"H65": -0.05, "F75": -0.21, "F77": 0.01, "F78": -0.01}, "gap_eV": {"r²SCAN+rVV10": 0.41, "HSE06-D3(BJ)": 1.54}, "dipole_e_Å": -0.56}, {"state": "the path's start", "is": "no minimum, but the point from which DFT's free relaxation began, as the potential's search placed it", "energy_eV": -0.06, "lengths_Å": {"F77–F78": 1.43, "Ge46–F77": 6.47, "Ge40–F78": 6.05, "Ge46–Ge40": 2.48}}, {"state": "the path's end", "is": "a minimum", "energy_eV": -4.92, "lengths_Å": {"F77–F78": 4.46, "Ge46–F77": 5.9, "Ge40–F78": 3.39, "Ge46–Ge40": 2.49}, "stiff_vibrations_per_cm": [2098, 2157], "bonded_neighbours_Å": {"Ge40": "Ge50 2.43, Ge49 2.43, Ge31 2.49, Ge46 2.49", "Ge46": "F72 1.73, F75 1.74, F73 2.07, H74 1.86, Ge40 2.49", "F77": "Ge51 1.91", "F78": "Ge50 1.89"}, "hirshfeld_charges_e": {"Ge40": 0.03, "Ge46": 0.45, "F77": -0.27, "F78": -0.16}, "gap_eV": {"r²SCAN+rVV10": 0.97, "HSE06-D3(BJ)": 1.36}, "dipole_e_Å": -0.53, "other_bonds_since_the_reactants": "Ge46–H74, Ge50–F78, Ge51–F77 and H67–F73 formed, and Ge50–H67 parted"}]}, "structures": {"about": "Positions in Å of the reacting groups and the atoms that hold them, with the vacuum along +z. The minima and saddles are r²SCAN+rVV10's. The slab is periodic in its plane, so two bonded atoms may be printed a cell apart.", "the path's start": "Ge31 5.93 8.04 11.72; Ge40 6.19 8.21 14.22; Ge46 4.98 7.36 16.21; Ge49 8.17 6.94 14.89; Ge50 6.10 10.55 14.88; Ge51 4.06 13.89 14.86; F72 3.29 7.29 16.62; F73 5.58 8.36 17.50; H74 4.15 5.98 14.44; F75 5.53 5.79 16.73; F77 9.92 2.35 19.63; F78 4.14 12.08 18.38", "the path's end": "Ge31 5.94 8.03 11.62; Ge40 6.25 8.15 14.09; Ge46 4.79 7.13 15.83; Ge49 8.19 6.91 14.89; Ge50 6.10 10.51 14.64; Ge51 3.77 13.68 15.25; F72 3.24 7.21 16.60; F73 5.42 8.44 17.30; H74 4.15 5.85 14.63; F75 5.58 5.89 16.76; F77 8.35 2.45 16.23; F78 6.14 10.50 16.53"}, "notes_on_the_results": {"doubts": ["By the path's end, Ge50–H67 parted too. The search didn't ask for that, and the energies include it."]}, "run_times": ["r²SCAN+rVV10 relaxation in VASP, with the learned potential PET-MAD choosing the steps (72 atoms): 2,576 s on 16 vCPUs (AMD EPYC).", "r²SCAN+rVV10 single point in VASP, after a rough start in RPBE, 15 runs (72 to 78 atoms): 229 to 9,783 s each on 32 vCPUs (AMD EPYC, Intel Xeon).", "search for the lowest product with the learned potential PET-MAD and D3(BJ), 3 runs (74 to 78 atoms): 107 to 142 s each on 16 vCPUs (AMD EPYC, Intel Xeon).", "r²SCAN+rVV10 relaxation in VASP, with the learned potential PET-MAD choosing the steps, 12 runs (72 to 78 atoms): 307 to 988 s each on 32 vCPUs (AMD EPYC, Intel Xeon).", "r²SCAN+rVV10 relaxation of a molecule in VASP, with the learned potential PET-MAD choosing the steps, 4 runs (2 to 5 atoms): 99 to 127 s each on 8 vCPUs (AMD EPYC, Intel Xeon).", "r²SCAN+rVV10 single point of a molecule in VASP, after a rough start in RPBE, 4 runs (2 to 5 atoms): 93 to 116 s each on 8 vCPUs (AMD EPYC, Intel Xeon).", "relaxations with the learned potential PET-MAD and D3(BJ) (76 atoms): 127 s on 8 vCPUs (Intel Xeon).", "search for the step's paths with the learned potential PET-MAD and D3(BJ), 2 runs (78 atoms): 2,528 to 4,771 s each on 16 vCPUs (AMD EPYC).", "starts for a second search with the learned potential PET-MAD and D3(BJ), 2 runs (78 atoms): 241 to 298 s each on 8 vCPUs (AMD EPYC).", "searches for saddles and their ends with a learned potential, and not DFT, 2 runs (78 atoms): 229 to 336 s each on one shared H100.", "first guesses at the step's saddles with the learned potential PET-MAD and D3(BJ) (78 atoms): 292 s on 16 vCPUs (AMD EPYC).", "relaxations with a learned potential, and not DFT (73 atoms): 13 s on one shared H100.", "checks of the proposed structures with the learned potential PET-MAD and D3(BJ) (78 atoms): 31 s on 8 vCPUs (AMD EPYC).", "rev-vdW-DF2 single point of a molecule in VASP, after a rough start in RPBE, 2 runs (2 to 5 atoms): 37 to 82 s each on 8 vCPUs (AMD EPYC, Intel Xeon).", "RPBE single point of a molecule in VASP, after a rough start in RPBE, 2 runs (2 to 5 atoms): 24 to 48 s each on 8 vCPUs (AMD EPYC, Intel Xeon).", "HSE06-D3(BJ) single point of a molecule in VASP, after a rough start in RPBE, 2 runs (2 to 5 atoms): 30 to 34 s each on 8 vCPUs (AMD EPYC, Intel Xeon).", "rev-vdW-DF2 single point in VASP, after a rough start in RPBE, 5 runs (73 to 78 atoms): 250 to 4,523 s each on 16 vCPUs (AMD EPYC, Intel Xeon).", "RPBE single point in VASP, after a rough start in RPBE, 5 runs (73 to 78 atoms): 161 to 2,308 s each on 16 vCPUs (AMD EPYC).", "HSE06-D3(BJ) single point in VASP, after a rough start in RPBE, 5 runs (73 to 78 atoms): 781 to 1,828 s each on 32 vCPUs (AMD EPYC, Intel Xeon).", "r²SCAN+rVV10 force constants by finite differences in VASP, 5 runs (73 to 78 atoms): 4,499 to 9,431 s each on 32 vCPUs (AMD EPYC, Intel Xeon).", "r²SCAN+rVV10 force constants by finite differences in VASP, 2 runs (2 to 5 atoms): 323 to 847 s each on 8 vCPUs (AMD EPYC, Intel Xeon).", "r²SCAN+rVV10 search for saddles and their ends in VASP, with the learned potential PET-MAD choosing the steps (78 atoms): 26,404 s on 32 vCPUs (AMD EPYC).", "search for open lines to the bond with the learned potential PET-MAD and D3(BJ) (78 atoms): 319 s on 16 vCPUs (Intel Xeon)."]}